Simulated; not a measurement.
{"formula": "Ca4Mg2Zn3", "space_group": "C2/m", "property": "relaxed structure and formation energy", "method": {"name": "r²SCAN", "program": "dft", "known_error": "On alloys and other crystals with few anions or none in our tests, it missed measured formation enthalpies by 0.05 eV per atom and volumes by 1.5% on average. Its competing phases and elements may have used any of our builds. Put on one zero, their energies agreed within 0.13 meV per atom in nine of ten, but about one magnetic run in fifty ended in another state."}, "notes": ["A learned potential took the relaxation's first steps, and DFT finished it. No distortion of lower symmetry was looked for, except any that an order of spins or orbitals brings, so the crystal may be unstable against one.", "The hull is built from a list of measured and predicted phases of these elements, in the same method. Most of those were relaxed by a learned potential and then loosely by DFT, which in a few left the potential's cell as it was.", "The states at the Fermi level are averaged over about 0.1 eV.", "A label such as Ca1 counts that element's sites, in the structure's order.", "The formation energy is relative to fcc Ca, hcp Mg and hcp Zn.", "Our list of phases has no other structure of this formula, so none was compared."], "values": {"formation_energy_eV_per_atom": -0.109, "energy_above_hull_meV_per_atom": 102, "cohesive_energy_eV_per_atom": 1.91, "band_gap_eV": 0.0, "states_at_fermi_level_per_eV_per_atom": 0.7, "unenhanced_sommerfeld_coefficient_mJ_per_K2_per_mol_of_atoms": 1.65, "density_g_per_cm3": 2.76, "volume_Å3_per_atom": 27.12, "magnetic_order": "none", "dimensions_of_bonding": 3, "is_polar": false, "nearest_neighbours_Å": {"Mg–Zn": 2.75, "Ca–Zn": 3.11}, "neighbours": {"Ca1": "2 Zn at 3.24 Å, 3 Mg (1 at 3.33 and 2 at 3.48 Å) and 7 Ca at 3.67 to 4.19 Å", "Ca2": "6 Zn (2 at 3.11, 2 at 3.20 and 2 at 3.26 Å), 2 Mg at 3.37 and 3.40 Å and 6 Ca at 3.62 to 4.09 Å", "Mg": "4 Zn (2 at 2.75 and 2 at 2.80 Å) and 5 Ca at 3.33 to 3.48 Å", "Zn1": "4 Mg at 2.75 Å, 2 Zn at 3.26 Å and 4 Ca at 3.26 Å", "Zn2": "2 Mg at 2.80 Å (82° apart), 6 Ca (2 at 3.11, 2 at 3.20 and 2 at 3.24 Å) and 1 Zn at 3.26 Å"}, "shortest_distances_of_other_pairs_Å": {"Mg–Mg": 3.67}, "lowest_mixture_of_other_formulas": [{"formula": "CaZn", "space_group": "Pnma", "share_of_atoms": 0.667, "formation_energy_eV_per_atom": -0.252, "structure_is_by_analogy": true}, {"formula": "CaMg2", "space_group": "P6_3/mmc", "share_of_atoms": 0.333, "formation_energy_eV_per_atom": -0.131, "structure_is_from": "the Materials Project"}], "energy_above_that_mixture_meV_per_atom": 102}, "structure": {"cell": {"a": 17.685, "b": 3.67, "c": 7.826, "beta": 106.06}, "sites": [["Ca", "4i", 0.2561, 0, 0.2637], ["Ca", "4i", 0.4361, 0, 0.6452], ["Mg", "4i", 0.389, 0, 0.0342], ["Zn", "2a", 0, 0, 0], ["Zn", "4i", 0.0884, 0, 0.6861]], "relaxed_in": "r²SCAN", "before_relaxation": {"source": "a calculated one from the Alexandria database", "space_group": "C2/m", "cell": {"a": 17.633, "b": 3.69, "c": 7.869, "beta": 105.59}, "sites": [["Ca", "4i", 0.2541, 0, 0.269], ["Ca", "4i", 0.4365, 0, 0.6477], ["Mg", "4i", 0.3845, 0, 0.0337], ["Zn", "2a", 0, 0, 0], ["Zn", "4i", 0.0908, 0, 0.6851]]}}, "notes_on_the_results": {"notes": ["No lower state came from starting with parallel spins."]}, "run_times": {"relaxation_and_ground_state": ["The learned potential PET-MAD, first guess at the structure, which DFT may not use (9 atoms): 16 s on 4 vCPUs (Intel Xeon).", "r²SCAN single point, 2 runs (9 atoms): 9 s (150 k-points, light settings) and 32 s (36 k-points, spin-polarised) on 4 vCPUs (AMD EPYC).", "r²SCAN single point, 3 runs (9 atoms): from 7 s (405 k-points) to 12 s (150 k-points, spin-polarised, light settings) on 16 vCPUs (AMD EPYC), summing to 29 s.", "r²SCAN relaxation, 2 runs (9 atoms): 11 s (405 k-points, 4 steps) and 12 s (160 k-points, 5 steps) on 16 vCPUs (AMD EPYC).", "r²SCAN single point with band energies (9 atoms, 192 k-points, bands at 282 k-points): 11 s on 16 vCPUs (AMD EPYC).", "Together these used 21 vCPU-minutes."]}}